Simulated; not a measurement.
{"material": "amorphous Si₃N₄", "defect": "interstitial K", "method": "These results are calculated by density functional theory, in the hybrid HSE06 unless a key names another functional. The film is modelled by 6 periodic cells, with no surface, which were chosen from 32 for a low energy, a wide gap and few dangling bonds. First learned NEP potentials quenched them from the melt at about 20 K/ps and a chosen density, with springs against gas molecules, and the learned PET-MAD-S 1.6 annealed those. r²SCAN then aged each by keeping whichever of over 100 local disturbances lowered it, and r²SCAN+rVV10 relaxed it to zero stress. Plain r²SCAN then relaxed its atoms once more. Each site is a random hollow of a cell. The film only relaxes about the defect, and isn't melted or annealed with it, so an impurity that was there during growth may be bonded otherwise. The search can move the defect by a bond or more, and to another place at each charge. Our plane-wave PAW DFT code relaxed each charge at fixed volume and spin, first in r²SCAN (500 eV) from distorted starts and from the neighbouring charges' structures, and then in HSE06 (450 eV) from the best of those, at Γ. Spin–orbit coupling and zero-point motion are left out. Charged cells have Kumagai and Oba's correction, and vertical levels that of Gake et al., both in our own code, with the film's dielectric constants from perturbation theory in r²SCAN, at Γ in one to three of its cells.", "known_error": "In our tests, mostly on vacancies, H and main-group guests in oxides and nitrides, a site's thermodynamic level in HSE06 moved by 0.05 eV in VASP at the same structures (root mean square), by 0.2 in a cell four times as large, and by 0.2 with 60% more starts, which moved a mean of six sites by 0.1. Most hardly moved, and a few by 1 eV or more. Those starts moved HSE06's vertical levels by 0.4 eV, and formation energies in both HSE06 and r²SCAN by 0.2, apart from two sites in Si₃N₄. Where we compared them, HSE06's gaps of such cells lay from about 1.5 eV under measured ones (SiO₂ and AlN) to about 1 over (Nb₂O₅), so whether a level near an edge is in a real film's gap isn't settled.", "check_against_measurements": "We found no measured level of an identified defect in an amorphous nitride. In HSE06, eleven vertical levels in amorphous oxides were 0.9 eV from measured absorption, photoemission and detrapping energies (root mean square), which misses our bar of 0.6, though an absorption also has the attraction that these leave out. The error in a change was 1.2 eV, against 2.1 for predicting none. HSE06's thermodynamic levels in two silicate glasses failed against redox potentials in melts: under 80% of pairs were in order, and changes were worse than predicting none. A melt compensates each charge and these cells don't, and the errors follow the defect's charge, by about 1 eV for each unit.", "definitions": "A level is the Fermi level at which two relaxed charges are equal in energy, whatever barrier lies between them. A vertical level keeps the atoms of its first charge, and has no attraction between electron and hole. Each method's edges are its own highest filled and lowest empty levels of the same cell with nothing added. They can be tail states, and they and the film's own traps can lie on the miscoordinated atoms that a fast quench leaves. U is the level at which a charge gains an electron less that at which it loses one. It is given only at sites where every carrier is on or beside the defect, and the spin on the K changes in both steps with no bond between anions made or broken, so its mean needn't be the difference of the mean levels. A carrier counts as spread if under about half of it lies in a sphere of 15 atoms' volume. So small a cell can't hold a shallow, hydrogen-like state. A state with no unpaired electron is spin-restricted. Each method has its own state of each charge, which is the lowest that it found, except that one with a spread carrier has to be 0.7 eV lower to count, and one with a carrier trapped elsewhere 0.5 eV. Charges that weren't tried can be lower, as the film itself can trap further carriers. A bond is any contact within 0.45 Å of the covalent radii's sum that no third atom bridges at over 80°. Formation energies have the Fermi level at the method's own valence edge, and exchange atoms with bcc K. They leave out what the glass itself gained, where undoing the defect shows a gain. If the K held all the change, its formal valence would be the charge. An atom's spin or share is that in its Voronoi cell.", "charges_tried": ["+1", "0"], "site": "6 of 6", "place_angstrom": [11.02, 3.57, 9.7], "the_host_cells_atoms_by_number_of_bonds_in_r2scan": {"N": {"2": 1, "3": 60, "4": 3}, "Si": {"4": 46, "5": 2}}, "structure_before_relaxing_made_from_the_r2scan_host": {"lattice_angstrom": [[10.866, -0.088, 0.295], [-0.088, 10.494, 0.04], [0.295, 0.04, 10.724]], "positions_angstrom": {"N1": [0.56, 8.47, 8.02], "N2": [6.77, 1.31, 4.65], "N3": [5.46, 4.02, 6.15], "N4": [11.08, 0.32, 6.67], "N5": [6.6, 5.44, 7.87], "N6": [0.58, 2.93, 6.94], "N7": [1.44, 10.17, 0.39], "N8": [7.88, 6.0, 10.3], "N9": [8.5, 2.17, 2.71], "N10": [9.16, 0.1, 4.57], "N11": [7.4, 5.54, 5.11], "N12": [8.8, 4.0, 6.97], "N13": [10.14, 1.67, 0.5], "N14": [2.56, 9.46, 6.2], "N15": [0.53, 8.18, 5.36], "N16": [10.78, 8.97, 2.85], "N17": [2.85, 3.93, 5.92], "N18": [7.27, 5.29, 2.46], "N19": [3.77, 9.6, 8.88], "N20": [6.74, 8.08, 8.52], "N21": [9.9, 2.83, 4.82], "N22": [2.49, 5.02, 10.79], "N23": [3.82, 8.86, 0.98], "N24": [2.73, 0.16, 2.77], "N25": [8.17, 10.1, 2.03], "N26": [4.64, 6.51, 2.17], "N27": [5.17, 9.72, 3.69], "N28": [9.37, 2.07, 8.68], "N29": [5.74, 4.02, 1.01], "N30": [5.74, 1.39, 2.04], "N31": [5.2, 10.49, 7.02], "N32": [3.22, 2.82, 1.86], "N33": [2.08, 2.42, 10.16], "N34": [2.97, 1.57, 7.5], "N35": [4.16, 4.04, 8.75], "N36": [0.48, 3.46, 2.01], "N37": [10.99, 0.88, 2.86], "N38": [0.36, 0.39, 8.91], "N39": [8.87, 3.8, 0.54], "N40": [10.94, 6.4, 10.22], "N41": [3.0, 8.14, 3.52], "N42": [2.31, 6.0, 8.01], "N43": [2.71, 6.46, 5.18], "N44": [4.73, 4.79, 3.91], "N45": [5.19, 7.09, 4.96], "N46": [8.89, 6.88, 6.83], "N47": [2.33, 7.55, 10.11], "N48": [9.02, 7.32, 1.6], "N49": [9.65, 6.61, 4.09], "N50": [7.03, 9.1, 5.88], "N51": [7.68, 1.71, 10.8], "N52": [6.64, 2.66, 8.36], "N53": [9.05, 9.47, 7.54], "N54": [0.88, 6.53, 1.98], "N55": [0.31, 5.39, 5.89], "N56": [9.08, 8.6, 9.98], "N57": [6.46, 8.27, 0.68], "N58": [6.57, 10.36, 9.38], "N59": [4.82, 1.87, 10.21], "N60": [4.96, 6.52, 9.99], "N61": [7.26, 7.85, 3.43], "N62": [4.25, 1.96, 4.33], "N63": [1.7, 2.18, 4.42], "N64": [8.2, 1.24, 6.52], "Si65": [0.89, 9.34, 6.56], "Si66": [2.95, 9.13, 10.43], "Si67": [10.32, 6.74, 5.67], "Si68": [1.88, 3.47, 0.88], "Si69": [6.73, 0.32, 6.06], "Si70": [2.07, 5.41, 6.33], "Si71": [3.76, 9.37, 2.68], "Si72": [5.75, 5.49, 5.22], "Si73": [10.85, 1.45, 8.01], "Si74": [4.27, 3.53, 5.05], "Si75": [6.41, 1.53, 9.67], "Si76": [9.79, 2.87, 1.7], "Si77": [5.62, 3.99, 7.84], "Si78": [1.17, 6.35, 0.41], "Si79": [3.48, 2.45, 9.13], "Si80": [1.11, 10.22, 2.11], "Si81": [9.62, 10.22, 3.07], "Si82": [3.46, 5.54, 9.41], "Si83": [9.39, 6.96, 10.65], "Si84": [1.24, 7.14, 8.8], "Si85": [5.44, 9.52, 8.44], "Si86": [6.53, 6.42, 9.26], "Si87": [8.01, 6.3, 3.68], "Si88": [8.48, 1.75, 4.43], "Si89": [5.54, 5.07, 2.37], "Si90": [2.92, 1.78, 3.28], "Si91": [7.44, 4.7, 0.83], "Si92": [7.69, 8.43, 1.91], "Si93": [6.12, 8.46, 4.52], "Si94": [4.84, 7.47, 0.77], "Si95": [11.19, 2.34, 3.77], "Si96": [7.95, 5.44, 6.74], "Si97": [9.18, 2.37, 10.31], "Si98": [10.43, 7.3, 2.68], "Si99": [4.79, 2.54, 1.08], "Si100": [10.35, 3.78, 6.24], "Si101": [3.87, 6.66, 3.83], "Si102": [8.17, 2.56, 7.61], "Si103": [7.41, 8.99, 9.97], "Si104": [7.93, 8.29, 7.11], "Si105": [7.45, 1.14, 1.7], "Si106": [10.16, 9.35, 8.9], "Si107": [2.25, 8.09, 5.03], "Si108": [3.48, 10.44, 7.3], "Si109": [5.49, 0.96, 3.66], "Si110": [2.04, 2.47, 6.17], "Si111": [0.99, 1.05, 10.33], "Si112": [9.46, 0.06, 6.2], "K113": [11.02, 3.57, 9.7]}}, "gap_in_hse06_ev": 3.91, "gap_in_r2scan_ev": 3.02, "levels": [{"charges": "+1/0", "above_valence_edge_in_hse06_ev": 2.68, "below_conduction_edge_in_hse06_ev": 1.23, "above_valence_edge_in_r2scan_ev": 1.96, "notes_on_hse06": ["Here a carrier lies mainly on the film's atoms beyond the defect's first neighbours at charge 0, in a trap that the film has anyway or that the defect made."]}], "states_in_hse06": [{"charge": "+1", "unpaired_electrons": 0, "lowest_of_the_charges_tried_at_fermi_levels": "below 2.68 eV", "formation_energy_in_r2scan_ev": -2.13, "correction_included_in_hse06_ev": 0.44, "bonds_of_the_added_K": "N at 2.48, N at 2.59, N at 2.76, N at 2.83, N at 2.85, N at 2.92, N at 2.99 Å", "unpaired_electrons_tried_in_either_method": [0], "starts": {"HSE06": 1, "r²SCAN": 7}, "largest_force_ev_per_angstrom": 0.008, "relaxed_positions_of_atoms_that_moved_over_0.15_angstrom": {"K113": [11.04, 4.27, 9.28]}}, {"charge": "0", "unpaired_electrons": 1, "carriers": "some trapped elsewhere in the film", "lowest_of_the_charges_tried_at_fermi_levels": "above 2.68 eV", "formation_energy_in_r2scan_ev": -0.17, "bonds_of_the_added_K": "N at 2.48, N at 2.60, N at 2.77, N at 2.82, N at 2.88, N at 2.95, N at 3.04, N at 3.17 Å", "atoms_with_most_spin": [{"atom": "Si85", "spin": 0.57, "from_the_added_atom_angstrom": 7.2, "bonds": "N at 1.74, N at 1.78, N at 1.79 Å"}, {"atom": "N20", "spin": 0.13, "from_the_added_atom_angstrom": 5.4, "bonds": "Si at 1.71, Si at 1.73, Si at 1.74 Å"}, {"atom": "N19", "spin": 0.11, "from_the_added_atom_angstrom": 6.2, "bonds": "Si at 1.76, Si at 1.78, Si at 1.78 Å"}], "other_minima": [{"uncorrected_energy_over_this_in_hse06_ev": 0.34, "unpaired_electrons": 1}], "unpaired_electrons_tried_in_either_method": [1], "starts": {"HSE06": 2, "r²SCAN": 14}, "largest_force_ev_per_angstrom": 0.029, "relaxed_positions_of_atoms_that_moved_over_0.15_angstrom": {"N19": [3.6, 9.85, 8.91], "N20": [7.06, 7.87, 8.59], "N31": [5.11, 10.61, 6.99], "N40": [11.0, 6.55, 10.28], "N51": [7.63, 1.54, 10.77], "N58": [6.47, 10.25, 9.28], "Si85": [5.24, 9.44, 8.35], "Si97": [9.11, 2.19, 10.32], "K113": [10.99, 4.28, 9.28]}}]}